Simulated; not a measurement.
{"formula": "Rb3LiS2", "space_group": "Ibam", "property": "band gap", "method": {"name": "HSE06, without phonons or spin–orbit coupling, but for the values that name the coupling", "program": "dft", "known_error": "In our tests on 150 semiconductors to which it gave 1 to 4 eV, HSE06 missed the measured gap by 0.3 eV on average, and was up to about 1 eV too narrow in ionic ones."}, "notes": ["Coordinates of k are in the reciprocal axes of the conventional cell."], "structure": {"cell": {"a": 7.77, "b": 13.946, "c": 6.647}, "sites": [["Rb", "4a", 0, 0, 0.25], ["Rb", "8j", 0.1967, 0.3264, 0], ["Li", "4b", 0.5, 0, 0.25], ["S", "8j", 0.1926, 0.5974, 0]], "relaxed_in": "r²SCAN+rVV10", "starting_structure": "a calculated one from the Alexandria database"}, "values": {"band_gap_eV": 3.0, "gap_type": "indirect", "valence_top_at": "zone-boundary point k = (0.5, 0.5, 0)", "conduction_bottom_at": "Γ", "least_direct_gap_eV": 3.09, "least_direct_gap_at": "Γ", "band_gap_with_spin_orbit_eV": 3.0}, "ground_state": {"method": "r²SCAN+rVV10", "program": "dft", "energy_above_hull_meV_per_atom": 69, "band_gap_eV": 2.42, "magnetic_order": "none"}, "notes_on_the_results": {"notes": ["Spin–orbit coupling doesn't change the gap in r²SCAN on this structure, and so is taken not to change HSE06's."]}, "run_times": {"this_property": ["HSE06 single point with band energies (12 atoms, 32 k-points, bands at 5 k-points): 23 s on 16 vCPUs (Intel Xeon).", "r²SCAN single point, 2 runs (12 atoms): 10 s (32 k-points) and 14 s (120 k-points) on 4 vCPUs (Intel Xeon).", "r²SCAN single point with band energies (12 atoms, 32 k-points, bands at 61 k-points): 8 s on 16 vCPUs (Intel Xeon).", "r²SCAN single point with band energies (12 atoms, 32 k-points, bands at 18 k-points): 13 s on 4 vCPUs (Intel Xeon).", "r²SCAN+SOC single point with band energies (12 atoms, 32 k-points, with a search for the band edges over many further k-points): 49 s on 16 vCPUs (Intel Xeon).", "Together these used 24 vCPU-minutes.", "Of these, the runs added for a study of the band edges with spin–orbit coupling (methods run: r²SCAN, r²SCAN+SOC) used 18 vCPU-minutes.", "A calculation may also rest on runs that weren't added for it."]}}